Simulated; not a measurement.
{"formula": "LaCoSi", "space_group": "P4/nmm", "property": "magnetic ground state among collinear orders", "method": {"name": "r²SCAN+rVV10", "program": "dft", "known_error": "On metals of V to Ni other than oxides and halides in our tests, it told rightly whether a magnet has a net moment or is an antiferromagnet in 82 of 96, made strong magnets' net moments 14% too large on average, and gave moments to 13 of 22 that have no magnetic order."}, "notes": ["The moments are spins alone, and a site's is that within a sphere whose radius is about 0.4 of its atom's shortest bond.", "r²SCAN+rVV10 can give a metal moments that are too large, or that the real one lacks, and can choose the wrong order."], "caution": "Some of these results are doubtful; see the notes after them.", "structure": {"origin_choice": 2, "cell": {"a": 4.048, "c": 7.217}, "sites": [["La", "2c", 0.25, 0.25, 0.3099], ["Co", "2a", 0.75, 0.25, 0], ["Si", "2c", 0.25, 0.25, 0.8405]], "relaxed_in": "r²SCAN+rVV10", "starting_structure": "a calculated one from the Materials Project"}, "values": {"magnetic_order": "antiferromagnetic", "kind_of_order_is_decided_in_this_method": false, "net_moment_μB_per_formula_unit": 0.0, "site_moments_μB": {"Co": [0.84, -0.84]}, "list_of_orders": [{"order": "parallel spins (0.6 μB on Co)", "energy_meV_per_magnetic_atom": 0}, {"order": "spins opposed in none of the Co–Co pairs at 2.86 Å, none at 4.05 Å and all at 7.21 Å (0.6 μB on Co)", "energy_meV_per_magnetic_atom": 0.4}, {"order": "the ground state's order (spins opposed in half of the Co–Co pairs at 2.86 Å, all at 4.05 Å and none at 7.21 Å)", "energy_meV_per_magnetic_atom": 4.4}, {"order": "spins opposed in half of the Co–Co pairs at 2.86 Å, all at 4.05 Å and all at 7.21 Å", "energy_meV_per_magnetic_atom": 5.9}, {"order": "spins opposed in all of the Co–Co pairs at 2.86 Å, none at 4.05 Å and none at 7.21 Å (0.6 μB on Co)", "energy_meV_per_magnetic_atom": 73}]}, "measured": ["Measurements find no magnetic order, by magnetic susceptibility, on a powder (Welter et al., Journal of Alloys and Compounds, 1994)."], "ground_state": {"method": "r²SCAN+rVV10", "program": "dft", "energy_above_hull_meV_per_atom": 0}, "notes_on_the_results": {"notes": ["By their coarse meshes of k-points, the list's energies can be several meV off.", "Learned potentials relaxed some other structures of this formula and put them higher, and DFT didn't calculate them, so one may still be lower.", "The magnetic order is undecided, since the lowest states are too close to rank with confidence. One of them has a net moment of 0.4 μB per formula unit, and the values are for another. Spins are opposed in half of the Co–Co pairs at 2.86 Å and in all at 4.05 Å. The spins form alternating (110) layers, 2.9 Å apart.", "This is the lowest state found from ten collinear starts. The list's distances and energies, per Co, are from rougher runs with fewer k-points, on the structure relaxed from parallel spins. With the two compared states relaxed and with the full k-points, this state lies 3.3 meV per Co below parallel spins. The list leaves out further states, from +19.2 up.", "In its magnetic order, a distortion strains the crystal by up to 1.0%, which is averaged out in the structure that is given."]}}